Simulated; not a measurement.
{"formula": "MnSe", "space_group": "P6_3mc", "property": "infrared spectrum", "method": {"name": "r²SCAN, from the harmonic vibrations at Γ and the Born charges, with those charges from Berry phases, and with the electronic permittivity in HSE06", "program": "dft", "known_error": "In our tests of r²SCAN on 200 measured infrared and Raman lines of 41 crystals, half of the frequencies were within 1.6% and nine in ten within 7%, soft ones worst, but no intensity was compared with a measurement; none of those tests was on a magnet."}, "notes": ["By symmetry, the optical modes are 2E2, seen in Raman spectra alone; A1 + E1, seen in both Raman and infrared spectra; and 2B1, seen in neither.", "The magnetic order has less symmetry than the atoms, and the modes are averaged over its domains, so any splitting that it causes is left out.", "The lines are at their harmonic, transverse frequencies. Stability away from Γ wasn't calculated. Intensities are areas, averaged over directions and for a mole of the formula as it's written. A relative one has the largest as 100, and is null where symmetry forbids the line. Brackets give the direction of the field that is absorbed. Only the main shares of the kinetic energy are given. A line with no motion named may still stretch bonds.", "The remaining notes are on the crystal's structure and ground state.", "r²SCAN can choose the wrong magnetic order, or give one to a crystal that really has none."], "caution": "Some of these results are doubtful; see the notes after them.", "structure": {"cell": {"a": 4.132, "c": 6.769}, "sites": [["Mn", "2b", "1/3", "2/3", 0], ["Se", "2b", "1/3", "2/3", 0.3745]], "relaxed_in": "r²SCAN", "starting_structure": "a measured one from the Crystallography Open Database"}, "values": {"infrared_active_lines": 2, "strongest_line_cm-1": 214, "its_intensity_km_per_mol": 216, "total_intensity_km_per_mol": 337, "highest_polar_longitudinal_frequency_cm-1": 259, "lines": [{"frequency_cm-1": 46, "symmetry": "E2", "relative_intensity": null, "raman_active": true, "kinetic_energy": "Se 57%, Mn 43%"}, {"frequency_cm-1": 152, "symmetry": "B1", "relative_intensity": null, "raman_active": false, "kinetic_energy": "Se 67%, Mn 33%"}, {"frequency_cm-1": 211, "symmetry": "A1 (∥ c)", "relative_intensity": 56, "raman_active": true, "kinetic_energy": "Mn 59%, Se 41%", "motion": "stretches Mn–Se"}, {"frequency_cm-1": 212, "symmetry": "E2", "relative_intensity": null, "raman_active": true, "kinetic_energy": "Mn 57%, Se 43%", "motion": "stretches Mn–Se"}, {"frequency_cm-1": 214, "symmetry": "E1 (⊥ c)", "relative_intensity": 100, "raman_active": true, "kinetic_energy": "Mn 59%, Se 41%", "motion": "stretches Mn–Se"}, {"frequency_cm-1": 214, "symmetry": "B1", "relative_intensity": null, "raman_active": false, "kinetic_energy": "Mn 67%, Se 33%"}]}, "ground_state": {"method": "r²SCAN", "program": "dft", "energy_above_hull_meV_per_atom": 0, "magnetic_order": "antiferromagnetic"}, "notes_on_the_results": {"notes": ["The field's k-mesh was a little too coarse. So HSE06's response is corrected by half of the change that PBEsol+U shows from that mesh to a converged one, since HSE06's electronic permittivity changed by about that share in our tests. Uncorrected, the mean electronic permittivity is 5.25. In our tests HSE06's electronic permittivity was 5% below the measured one in MnO, and 7 to 25% below PBEsol+U's in four oxides.", "The Born charges, as means over directions and each element's atoms, are 1.93 for Mn and −1.93 for Se.", "The remaining notes are on the crystal's structure and ground state.", "In its magnetic order, a distortion strains the crystal by up to 0.5%, which is averaged out in the structure that is given.", "Without a U, the gap in r²SCAN of a compound with moments on an open d shell can be several times too narrow."]}, "run_times": {"this_property": ["r²SCAN finite-difference Γ-point phonons with their ground state (8 atoms, 72 k-points, spin-polarised): 1.7 min on 16 vCPUs (AMD EPYC).", "r²SCAN single point with Berry-phase polarisation, 5 runs (8 atoms, 140 k-points, spin-polarised): 39 s to 3.3 min each on 4 vCPUs (AMD EPYC), summing to 7.1 min.", "r²SCAN single point with Berry-phase polarisation, 4 runs (8 atoms, 140 k-points, spin-polarised): 32 to 36 s each on 16 vCPUs (AMD EPYC), summing to 2.3 min.", "HSE06 single point (8 atoms, 24 k-points, spin-polarised): 1.7 min on 16 vCPUs (AMD EPYC).", "HSE06 DFPT permittivity and Born charges with their ground state (8 atoms, 24 k-points, spin-polarised): 10 min on 16 vCPUs (AMD EPYC).", "PBEsol+U single point, 2 runs (8 atoms, spin-polarised): 6 s (54 k-points) and 17 s (180 k-points) on 4 vCPUs (AMD EPYC).", "PBEsol+U single point with band energies, 2 runs (8 atoms, 180 k-points, spin-polarised): 18 s (bands at 15 k-points) and 36 s (bands at 79 k-points) on 4 vCPUs (AMD EPYC).", "PBEsol+U DFPT permittivity and Born charges with their ground state (8 atoms, 24 k-points, spin-polarised): 65 s on 4 vCPUs (AMD EPYC).", "PBEsol+U DFPT permittivity and Born charges with their ground state (8 atoms, 72 k-points, 768-point k-mesh for the field's response in a reduced basis, spin-polarised): 90 s on 16 vCPUs (AMD EPYC).", "Together these used 5.3 vCPU-hours."]}}